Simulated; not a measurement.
{"formula": "WPd6Pt2", "space_group": "C2/m", "property": "electric field gradients and quadrupole couplings", "method": {"name": "r²SCAN", "program": "our DFT code", "known_error": "These runs use's own PAW data, which differ from the ground state's."}, "notes": ["The gradients are for atoms at rest. Vzz is the tensor's principal value of largest size. A coupling is the size of eQVzz/h, for the isotope's tabulated quadrupole moment Q (Stone, IAEA, INDC(NDS)-0833, 2021). A site's number counts its element's sites in the structure's order.", "Spin–orbit coupling is left out, which can move the gradients at and beside W and Pt. In our tests it moved some heavy elements' by next to nothing, and Bi's in Bi₂Se₃ by over half.", "We haven't compared a gradient at W and Pt with measurement, so the known error doesn't cover it."], "caution": "Some of these results are doubtful; see the notes after them.", "values": {"sites": {"W": {"Vzz_1e21_V_per_m2": 6.22, "asymmetry": 0.37}, "Pd1": {"Vzz_1e21_V_per_m2": 5.0, "asymmetry": 0.16, "isotope": "105Pd", "quadrupole_coupling_size_MHz": 79.8, "highest_NQR_line_MHz": 23.8}, "Pd2": {"Vzz_1e21_V_per_m2": 4.6, "asymmetry": 0.24, "isotope": "105Pd", "quadrupole_coupling_size_MHz": 73.4, "highest_NQR_line_MHz": 21.8}, "Pd3": {"Vzz_1e21_V_per_m2": -6.63, "asymmetry": 0.3, "isotope": "105Pd", "quadrupole_coupling_size_MHz": 106, "highest_NQR_line_MHz": 31.2}, "Pt": {"Vzz_1e21_V_per_m2": -9.29, "asymmetry": 0.31, "Vzz_axis": "at 38° to its shortest bond (to Pd)"}}}, "structure": {"cell": {"a": 11.768, "b": 3.887, "c": 6.198, "beta": 108.29}, "sites": [["W", "2a", 0, 0, 0], ["Pd", "4i", 0.111, 0, 0.6735], ["Pd", "4i", 0.2201, 0, 0.3293], ["Pd", "4i", 0.3372, 0, 0.997], ["Pt", "4i", 0.4475, 0, 0.6771]], "relaxed_in": "r²SCAN", "starting_structure": "a calculated one from the Alexandria database"}, "ground_state": {"method": "r²SCAN", "program": "our DFT code", "energy_above_hull_meV_per_atom": 0, "magnetic_order": "none"}, "notes_on_the_results": {"notes": ["By Löwdin's projections in our DFT code, Pt's d orbitals hold 8.95 electrons, and dxy + dx²−y² − (dxz + dyz)/2 − dz² is −0.08, with z along the axis of Vzz. These counts move charge from anions to cations, so they compare only between sites with like neighbours, and to about 0.03 electron. A positive imbalance makes Vzz more positive, but uneven p orbitals, which aren't counted, often outweigh it.", "The gradient at Pd1, Pd2, Pd3 and Pt is what is left of large parts that cancel. In our repeats of gradients over 0.3 × 10²¹ V/m² that passed our other checks, our DFT code's and VASP's sizes differed by over a quarter at 3 of 36 sites of Pd.", "At W, Pd1, Pd2 and Pd3, a coarser mesh of k-points may change the gradient by up to a quarter, or by 0.04 × 10²¹ V/m² where it is small."]}, "run_times": {"this_property": ["Our DFT code, r²SCAN single point with electric field gradients (9 atoms, 3,159 k-points): 1.8 min on 16 vCPUs (Intel Xeon).", "Our DFT code, r²SCAN single point with electric field gradients on a coarser k-mesh as a check (9 atoms, 1,617 k-points): 37 s on 16 vCPUs (Intel Xeon).", "Our DFT code, r²SCAN single point (9 atoms, 720 k-points): 21 s on 16 vCPUs (AMD EPYC).", "Together these used 44 vCPU-minutes."]}}